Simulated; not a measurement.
{"formula": "BaCuMnSe3", "space_group": "Cmcm", "property": "band gap", "method": {"name": "HSE06, without phonons or spin–orbit coupling", "program": "dft", "known_error": "In our tests HSE06 left no gap in two magnets that are measured to have one of about 1 eV or more."}, "notes": ["The calculation keeps the crystal's symmetry, so it could miss a gap that needs orbitals or charges to order, or atoms to pair.", "The remaining notes are on the crystal's structure and ground state.", "Without a U, r²SCAN can turn an insulating sulfide or selenide with moments into a metal, as r²SCAN did GaV₄S₈ in our tests, though most such metals had no gap in HSE06 either.", "r²SCAN can give a metal moments that are too large, or that the real one lacks, and can choose the wrong order."], "structure": {"cell": {"a": 4.048, "b": 13.784, "c": 10.063}, "sites": [["Ba", "4c", 0, 0.2496, 0.25], ["Cu", "4c", 0, 0.5362, 0.25], ["Mn", "4a", 0, 0, 0], ["Se", "4c", 0, 0.9403, 0.25], ["Se", "8f", 0, 0.3721, 0.546]], "relaxed_in": "r²SCAN", "starting_structure": "a calculated one from the Alexandria database"}, "values": {"band_gap_eV": 0.0}, "ground_state": {"method": "r²SCAN", "program": "dft", "energy_above_hull_meV_per_atom": 48, "band_gap_eV": 0.0, "magnetic_order": "ferromagnetic"}, "notes_on_the_results": {"notes": ["It isn't counted as a half-metal in HSE06: the minority spin has a gap of 1.97 eV, but the Fermi level lies at or beyond its lower edge."]}, "run_times": {"this_property": ["HSE06 single point with band energies (12 atoms, 81 k-points, bands at 12 k-points, spin-polarised): 1.9 min on 16 vCPUs (AMD EPYC).", "HSE06 single point with band energies (12 atoms, 81 k-points, bands at 12 k-points, spin-polarised): 69 s on 32 vCPUs (AMD EPYC).", "PBEsol+U single point, 2 runs (12 atoms, 12 k-points, spin-polarised): 9 s each on 4 vCPUs (AMD EPYC).", "PBEsol+U search for the lowest filling of the orbitals (12 atoms, 12 k-points, spin-polarised, light settings): 10 s on 4 vCPUs (AMD EPYC).", "Together these used 70 vCPU-minutes."]}}